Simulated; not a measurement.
{"formula": "CaTiF5", "space_group": "C2/c", "property": "dielectric response", "method": {"name": "r²SCAN+U (U = 1.4 eV on Ti) finite displacements for the vibrations and the Born charges, by forces and Berry phases, and HSE06 perturbation theory for the electronic permittivity, at 0 K, in its magnetic order", "program": "dft", "known_error": "In our tests of this method on magnetic insulators in which HSE06 gave a value, most of them with a U, the electronic permittivity was typically 5% from the measured one (12 crystals, whose mean errors reached 10%), and the static one typically 7% (15, many measured at room temperature, whose mean errors reached 21%)."}, "notes": ["Perturbation theory here doesn't take r²SCAN with spin, so the electronic permittivity is HSE06's, on the same structure.", "The indices and the reflectance, at normal incidence, hold well below the gap and above the vibrations, and the polarisability is by Clausius and Mossotti's relation. A single permittivity is a mean over directions, and the single index and the reflectance follow from the mean electronic permittivity. The principal indices are listed lowest first, and the birefringence is their spread.", "Tensors have x along a and y in the plane of a and b, and a Born tensor is that of the atom at its site's listed position, with a row for each direction of the field. An element's sites are numbered in the structure's order.", "The listed frequencies are harmonic, at Γ and transverse, with each degenerate set given once. Stability away from Γ wasn't calculated.", "The remaining notes are on the crystal's structure and ground state.", "In our tests on five chlorides and bromides, the gap in r²SCAN with a U was up to 1.5 eV too narrow. We have tested no fluoride, whose gap may be several eV too narrow.", "r²SCAN+U can choose the wrong magnetic order, or give one to a crystal that really has none.", "A U can give moments to a compound with one d electron that really has none, as it does the metal SrVO₃, and VO₂, whose ions really pair."], "caution": "The crystal's structure or ground state is in some doubt; see the notes after the results.", "structure": {"cell": {"a": 9.088, "b": 6.613, "c": 7.679, "beta": 114.88}, "sites": [["Ca", "4e", 0, 0.4579, 0.25], ["Ti", "4a", 0, 0, 0], ["F", "4e", 0, 0.0966, 0.25], ["F", "8f", 0.0115, 0.3013, 0.9688], ["F", "8f", 0.2295, 0.021, 0.6191]], "relaxed_in": "r²SCAN+U (U = 1.4 eV on Ti)", "starting_structure": "a measured one from the Crystallography Open Database"}, "values": {"static_permittivity": 6.64, "electronic_permittivity": 2.09, "ionic_permittivity": 4.55, "refractive_index": 1.44, "principal_refractive_indices": [1.433, 1.441, 1.459], "birefringence": 0.025, "reflectance_below_the_gap": 0.033, "electronic_polarisability_Å3_per_formula_unit": 6.64, "static_permittivity_tensor": [[5.96, 0, -0.51], [0, 7.13, 0], [-0.51, 0, 6.83]], "electronic_permittivity_tensor": [[2.11, 0, 0.03], [0, 2.08, 0], [0.03, 0, 2.07]], "born_charges_e": [{"site": "Ca", "mean": 2.48, "tensor": [[2.56, 0, 0.08], [0, 2.47, 0], [0.1, 0, 2.41]]}, {"site": "Ti", "mean": 3.41, "tensor": [[3.69, -0.25, 0.32], [-0.16, 3.28, 0.18], [0.3, 0.28, 3.25]]}, {"site": "F1", "mean": -1.16, "tensor": [[-0.84, 0, 0.54], [0, -0.89, 0], [0.54, 0, -1.76]]}, {"site": "F2", "mean": -1.17, "tensor": [[-0.75, -0.12, 0.14], [-0.08, -1.76, 0.14], [0.14, 0.19, -0.99]]}, {"site": "F3", "mean": -1.2, "tensor": [[-1.96, -0.12, -0.61], [-0.09, -0.68, -0.02], [-0.61, -0.03, -0.96]]}], "infrared_active_frequencies_cm-1": [103, 115, 127, 154, 163, 163, 189, 210, 222, 231, 248, 278, 300, 302, 321, 438, 439, 453, 503, 544, 579], "permittivity_that_each_adds": [0.03, 0.17, 0.81, 0.76, 0.05, 0.03, 0.01, 0.31, 0.55, 0.09, 0.0, 0.21, 0.36, 0.01, 0.09, 0.08, 0.08, 0.31, 0.17, 0.43, 0.01], "other_optical_frequencies_cm-1": [45, 48, 72, 145, 187, 203, 204, 215, 216, 236, 249, 275, 304, 440, 444, 481, 573, 597], "highest_polar_longitudinal_frequency_cm-1": 709}, "ground_state": {"method": "r²SCAN+U", "program": "dft", "energy_above_hull_meV_per_atom": 0, "magnetic_order": "ferromagnetic", "kind_of_order_is_decided_in_this_method": false}, "notes_on_the_results": {"notes": ["Of the 4.55 that the ions add to the mean permittivity, 0.81 comes from the vibration at 127 cm⁻¹ (kinetic energy 73% F and 26% Ca), 0.76 from that at 154 cm⁻¹ (81% F and 15% Ca) and 0.55 from that at 222 cm⁻¹ (68% F and 24% Ca). The lowest vibration that adds 0.1 or more is at 115 cm⁻¹ (94% F), and adds 0.17. The polar vibrations' mean frequency, weighted by what each adds and taken over inverse squares, is 186 cm⁻¹.", "The lowest optical vibration's kinetic energy is 100% F, and the highest one's 97% F.", "The structure's symmetry forbids piezoelectricity.", "For comparison, the crystal was relaxed again and calculated wholly in PBEsol, with a U of 4 eV on Ti. Its volume there is 0.2% larger. That gives a mean electronic permittivity of 2.24 and a static one of 7.14, with the lowest vibration at 52 cm⁻¹. That relaxation, and any run in PBEsol with phonons or Berry phases, count in this record's times, but not in its values.", "The remaining notes are on the crystal's structure and ground state.", "The magnetic order is undecided, since the lowest states are too close to rank with confidence."]}, "run_times": {"this_property": ["r²SCAN+U finite-difference Γ-point phonons with their ground state (14 atoms, 75 k-points, spin-polarised): 11 min on 16 vCPUs (AMD EPYC).", "r²SCAN+U single point with Berry-phase polarisation, 22 runs (14 atoms, 100 k-points, spin-polarised): 29 to 95 s each on 16 vCPUs, summing to 21 min.", "HSE06 single point (14 atoms, 30 k-points, spin-polarised): 2.1 min on 16 vCPUs (AMD EPYC).", "HSE06 DFPT permittivity and Born charges with their ground state (14 atoms, 30 k-points, spin-polarised): 12 min on 32 vCPUs (AMD EPYC).", "PBEsol+U single point, 4 runs (14 atoms, spin-polarised): from 9 s (30 k-points, light settings) to 12 s (48 k-points) on 4 vCPUs (AMD EPYC), summing to 40 s.", "PBEsol+U single point (14 atoms, 192 k-points, spin-polarised): 13 s on 16 vCPUs (AMD EPYC).", "PBEsol+U search for the lowest filling of the orbitals, 2 runs (14 atoms, 15 k-points, spin-polarised, light settings): 7 to 36 s each on 4 vCPUs (AMD EPYC).", "PBEsol+U relaxation (14 atoms, 48 k-points, spin-polarised, 5 steps): 10 s on 16 vCPUs (AMD EPYC).", "PBEsol+U single point with band energies, 2 runs (14 atoms, 192 k-points, spin-polarised): 12 s (bands at 5 k-points) and 16 s (bands at 107 k-points) on 16 vCPUs (AMD EPYC).", "PBEsol+U DFPT Γ-point phonons, permittivity and Born charges with their ground state (14 atoms, 48 k-points, spin-polarised): 2.9 min on 16 vCPUs (AMD EPYC).", "Together these used 16 vCPU-hours."]}}